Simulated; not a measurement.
{"formula": "YAg5Al7", "space_group": "Imm2", "property": "Bader charges", "method": {"name": "r²SCAN, with Bader's analysis of the density", "program": "our DFT code", "known_error": "In our tests on over 100 crystals, our DFT code's and VASP's mean charges of an element differed by 0.01 e in the median, and by about 0.3 e at most, in perchlorates, where our DFT code's match a calculation with all the electrons."}, "notes": ["Sites are numbered by element in the order of the structure's list, and are given only where an element's atoms differ by 0.05 e or more.", "A Bader charge is not an oxidation state: in a salt it's usually smaller, and in an alloy it also counts how the atoms share the space.", "Our own script averages the atoms' charges, and gives any maximum of the density on a bond between two like atoms of a non-metal or metalloid to those atoms.", "Electrons between the atoms, as in an electride, count as an atom's unless the density has a maximum there."], "structure": {"cell": {"a": 5.48, "b": 9.196, "c": 9.005}, "sites": [["Y", "2a", 0, 0, 0], ["Ag", "2b", 0, 0.5, 0.2854], ["Ag", "8e", 0.2488, 0.2586, 0.7444], ["Al", "2a", 0, 0, 0.3544], ["Al", "2a", 0, 0, 0.6482], ["Al", "2b", 0, 0.5, 0.7201], ["Al", "4d", 0, 0.2863, 0.4928], ["Al", "4d", 0, 0.3533, 0.0024]], "relaxed_in": "r²SCAN", "starting_structure": "a calculated one from the Alexandria database"}, "values": {"mean_charges_e": {"Y": 1.59, "Ag": -1.24, "Al": 0.66}, "charges_of_unlike_sites_e": {"Ag1": -0.81, "Ag2": -1.35, "Al1": 0.39, "Al2": 0.42, "Al3": 0.92, "Al4": 0.91, "Al5": 0.53}, "mean_basin_volumes_Å3": {"Y": 17.0, "Ag": 22.2, "Al": 14.2}}, "ground_state": {"method": "r²SCAN", "program": "our DFT code", "energy_above_hull_meV_per_atom": 7, "magnetic_order": "none"}, "run_times": {"this_property": ["Our DFT code, r²SCAN single point with Bader charges (13 atoms, 384 k-points): 17 s on 16 vCPUs (AMD EPYC)."]}}